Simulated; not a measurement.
{"formula": "InV3O8", "space_group": "P1", "property": "band gap", "method": {"name": "HSE06, without phonons or spin–orbit coupling", "program": "dft", "known_error": "In our tests on seven magnetic oxides of Ti or V, HSE06's gap was 0.9 to 2.2 eV wider than the measured one."}, "notes": ["The least direct gap is taken within one spin.", "HSE06's band edges were sought on its k-mesh, at points where the ground state's bands lie at or near their edges, and where its own levels pointed to a narrower gap. So a place that symmetry doesn't fix is usually taken from those bands, and is only rough.", "HSE06 can hold up moments and open a false gap in a compound that is really a metal, as many with one d electron or a mixed valence are.", "HSE06 with spin–orbit coupling isn't set up here for magnets.", "Spin–orbit coupling, which is left out, may change this gap.", "Coordinates of k are in the reciprocal axes of the conventional cell.", "The remaining notes are on the crystal's structure and ground state.", "r²SCAN+U can choose the wrong magnetic order, or give one to a crystal that really has none.", "A U can give moments to a compound with one d electron that really has none, as it does the metal SrVO₃, and VO₂, whose ions really pair."], "caution": "The crystal's structure or ground state is in some doubt; see the notes after the results.", "structure": {"cell": {"a": 3.83, "b": 6.372, "c": 6.669, "alpha": 73.95, "beta": 89.73, "gamma": 72.76}, "sites": [["In", "1a", 0, 0, 0], ["V", "1a", 0.6109, 0.7723, 0.4014], ["V", "1a", 0.6499, 0.596, 0.9682], ["V", "1a", 0.9169, 0.167, 0.4214], ["O", "1a", 0.0674, 0.8628, 0.3628], ["O", "1a", 0.1934, 0.6276, 0.997], ["O", "1a", 0.4476, 0.1055, 0.3828], ["O", "1a", 0.565, 0.8722, 0.0656], ["O", "1a", 0.6637, 0.6689, 0.7095], ["O", "1a", 0.7458, 0.5009, 0.3748], ["O", "1a", 0.8506, 0.304, 0.0768], ["O", "1a", 0.9428, 0.1143, 0.6791]], "relaxed_in": "r²SCAN+U (U = 1 eV on V)", "starting_structure": "a calculated one from the Alexandria database"}, "values": {"band_gap_eV": 2.31, "gap_type": "indirect", "valence_top_at": "zone-boundary point k = (0, 0, 0.5)", "conduction_bottom_at": "near k = (0.25, 0.5, 0.5)", "least_direct_gap_eV": 2.41, "least_direct_gap_at": "zone-boundary point k = (0, 0, 0.5)", "band_gap_with_spin_orbit_eV": null, "sizes_of_the_largest_moments_within_atomic_spheres_μB": {"V": 0.8, "O": 0.1}}, "ground_state": {"method": "r²SCAN+U", "program": "dft", "energy_above_hull_meV_per_atom": 88, "band_gap_eV": 1.02, "magnetic_order": "ferromagnetic", "kind_of_order_is_decided_in_this_method": false}, "notes_on_the_results": {"notes": ["Both edges belong to the majority spin.", "The remaining notes are on the crystal's structure and ground state.", "The crystal's relaxation began in space group Cm with 12 atoms in the primitive cell, and didn't keep that symmetry."]}, "run_times": {"this_property": ["HSE06 single point with band energies (12 atoms, 64 k-points, bands at 2 k-points, spin-polarised): 53 s on 16 vCPUs (AMD EPYC)."]}}